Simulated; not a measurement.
{"formula": "BaMnO3", "space_group": "R-3m", "property": "Bader charges", "method": {"name": "r²SCAN+U (U = 1.7 eV on Mn), with Bader's analysis of the density", "program": "our DFT code", "known_error": "In our tests on over 100 crystals, our DFT code's and VASP's mean charges of an element differed by 0.01 e in the median, and by about 0.3 e at most, in perchlorates, where our DFT code's match a calculation with all the electrons."}, "notes": ["Sites are numbered by element in the order of the structure's list, and are given only where an element's atoms differ by 0.05 e or more.", "A Bader charge is not an oxidation state: in a salt it's usually smaller, and in an alloy it also counts how the atoms share the space.", "Our own script averages the atoms' charges, and gives any maximum of the density on a bond between two like atoms of a non-metal or metalloid to those atoms.", "The remaining notes are on the crystal's structure and ground state.", "A crystal with this formula and space group has been made, but this one began from another, predicted structure, and needn't have the same arrangement of atoms.", "In our tests on oxides, the gap in r²SCAN with a U missed measured ones by 0.5 eV on average, and was about as often too wide as too narrow.", "r²SCAN+U can choose the wrong magnetic order, or give one to a crystal that really has none."], "values": {"mean_charges_e": {"Ba": 1.63, "Mn": 1.93, "O": -1.19}, "charges_of_unlike_sites_e": {"O1": -1.24, "O2": -1.15, "O3": -1.2}, "mean_basin_volumes_Å3": {"Ba": 22.1, "Mn": 6.6, "O": 12.5}}, "structure": {"cell": {"a": 5.689, "c": 35.466}, "sites": [["Ba", "3a", 0, 0, 0], ["Ba", "6c", 0, 0, 0.1337], ["Ba", "6c", 0, 0, 0.2654], ["Mn", "3b", 0, 0, 0.5], ["Mn", "6c", 0, 0, 0.3614], ["Mn", "6c", 0, 0, 0.4312], ["O", "9e", 0.5, 0, 0], ["O", "18h", 0.1464, 0.8536, 0.6028], ["O", "18h", 0.1489, 0.8511, 0.466]], "relaxed_in": "r²SCAN+U (U = 1.7 eV on Mn)", "starting_structure": "a calculated one from the Materials Project"}, "ground_state": {"method": "r²SCAN+U", "program": "our DFT code", "energy_above_hull_meV_per_atom": 0, "magnetic_order": "antiferromagnetic"}, "run_times": {"this_property": ["Our DFT code, r²SCAN+U single point with Bader charges (50 atoms, 100 k-points, spin-polarised): 2.0 min on 16 vCPUs (Intel Xeon)."]}}